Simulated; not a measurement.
{"material": "amorphous SiO₂/largely crystalline HfO₂ with an oxide layer of 75% Mg and 25% Y", "family": "dipole layers between amorphous silica and largely crystalline hafnia", "design": {"dopant": "Mg", "codopant": "Y", "share": 25}, "added_cations_1e14_per_cm2": {"Mg": 5.44, "Y": 1.81}, "method": "Learned potentials made this structure. NEP89 quenched the two films, and PET-MAD relaxed them, and then, with every mass set to 25 u, melted the middle of the stack at 5000 K, held it at 3200 K for 4.5 ps, cooled it to 1400 K in 9 ps and then to 100 K, and relaxed it. r²SCAN at 500 eV (PAW, Γ point, dipole correction) then relaxed it for up to 12 steps, towards 0.12 eV/Å. Atoms tagged 0 stayed where the potentials put them, and those tagged 2 moved as one body. The undoped stacks' and crystalline oxides' values were calculated beforehand in the DFT code, with the same PAW files. A threshold shift is the vacuum step of a blank, which is the same stack with a layer of HfO₂, less this stack's.", "check_against_measurements": "This method missed its check: for six elements, differences between mean shifts were 0.32 V off, where 0.25 was allowed and predicting no change gives 0.44. That supports a large change's direction, and not its size. The other quantities are unchecked. Measured with Y alone, in other stacks: −0.14 V for 0.1 nm of its oxide, and −0.22 V for 0.7 nm (Zheng et al., IEEE Transactions on Electron Devices, 2022).", "limits": "There is no silicon channel, gate metal or fixed charge, and the layer was put at the interface by hand. The potentials have no explicit long-range electrostatics. PET-MAD's energies favour large dipoles more than r²SCAN's do, so it probably exaggerates differences between layers. The slab's free faces can set its gap. The melt's height is fixed by an assumed volume for each oxide, which the added thickness mostly repeats.", "note": "This is one small glass. Its step scatters from glass to glass by 0.6 to 1.2 V, depending on the layer, so only the mean of many is a prediction. A state's shares are as the DFT code divides it among the atoms, and another division would give other shares.", "zero_of_the_shifts": "The blank only adds HfO₂ to HfO₂, which should shift nothing, yet its vacuum step lies 0.26 ± 0.05 V from that of the stack with no layer, for an unknown cause. So the zero of these shifts is unsure by about that much, and those from the blank were mostly more negative than the measured ones.", "threshold_shift_of_all_cells_V": {"mean": -0.3, "standard_error": 0.068, "cells": 128, "mean_from_the_stack_with_no_layer": -0.035}, "r2SCAN": {"vacuum_step_hafnia_less_silica_eV": -0.488, "slab_gap_eV": 3.66, "highest_filled_state_shares": {"O": 0.95, "Si": 0.03, "Hf": 0.0, "Mg": 0.01, "Y": 0.0}, "lowest_empty_state_shares": {"O": 0.48, "Si": 0.04, "Hf": 0.4, "Mg": 0.04, "Y": 0.04}, "threshold_shift_V": -0.907, "largest_force_left_eV_per_angstrom": 0.091, "dopants": {"Mg": {"effective_coordination_number": 3.79, "oxygen_bond_angstrom": 1.988, "share_of_its_oxygens_on_Si": 0.57, "share_of_its_oxygens_on_Hf": 0.48}, "Y": {"effective_coordination_number": 5.66, "oxygen_bond_angstrom": 2.311, "share_of_its_oxygens_on_Si": 0.62, "share_of_its_oxygens_on_Hf": 0.69}}, "Si_O_Si_bridges": 35, "oxygens_on_one_Si": 26, "O_O_bonds": 0}, "structure_from_the_learned_potentials": {"cell_angstrom": [10.5, 10.5, 28.0], "elements": "O O Si O Si O O O O O Si Si O O O O O O O Si O O Si O O O O O Si O O O O Si O Si O Si O O Si O O O Si O O O Si O Si Si Si Si Si O O O O O O O O O Si Si Si Si O Si O Si O O O Hf O O O O O O O Hf Hf O O O O O Hf Hf O O O O O O Hf Hf O O Hf O Hf O O Hf Hf O Hf Hf O O Hf O Hf O O Hf O O O O O O Hf O Hf O O Hf O O O Hf O Hf Hf O O Hf Hf O O O O O O O Mg O Y O Mg Mg Mg Y O Mg Mg", "tags": "11101100100001111100010011001010101110101001101101000000001100000111111121221212111222211121221111211111122112211222122221212222112211121122211211111111111111111", "positions_angstrom": [[1.907, 4.05, 12.132], [10.217, 3.968, 9.003], [2.071, 0.532, 9.34], [2.556, 7.418, 8.557], [3.983, 2.389, 14.197], [9.057, 3.571, 13.706], [2.048, 0.667, 7.73], [3.734, 3.728, 5.796], [1.324, 9.598, 9.728], [0.396, 8.59, 7.512], [4.088, 7.032, 8.207], [5.14, 9.681, 6.678], [4.251, 5.845, 7.119], [2.961, 1.652, 13.199], [3.209, 2.408, 15.617], [7.028, 3.342, 12.177], [0.143, 7.469, 9.878], [1.329, 6.565, 12.056], [7.866, 5.01, 7.408], [4.957, 4.532, 6.481], [5.914, 10.472, 7.879], [8.374, 10.098, 9.405], [1.022, 4.642, 8.37], [4.654, 8.32, 7.417], [5.789, 1.646, 10.579], [5.955, 9.416, 10.019], [7.579, 8.41, 7.708], [7.849, 2.363, 8.147], [9.742, 2.114, 13.995], [9.134, 9.117, 5.636], [0.196, 2.145, 15.391], [1.551, 3.405, 7.458], [7.07, 4.095, 9.84], [1.189, 8.236, 8.861], [6.231, 9.513, 14.3], [0.536, 6.068, 10.722], [6.442, 6.093, 11.696], [7.139, 3.821, 8.227], [3.861, 6.043, 12.333], [9.204, 5.132, 5.264], [2.329, 5.437, 12.726], [6.347, 9.361, 5.602], [3.873, 10.435, 6.005], [1.634, 5.367, 9.705], [5.042, 10.359, 13.66], [7.524, 7.031, 5.521], [4.779, 4.136, 10.9], [1.13, 1.606, 10.046], [2.306, 0.413, 6.146], [3.601, 0.402, 9.873], [7.704, 5.474, 5.859], [7.001, 9.549, 8.702], [0.225, 5.644, 5.652], [2.143, 3.384, 5.916], [7.676, 8.526, 6.083], [5.615, 3.677, 7.698], [6.231, 4.824, 5.452], [2.024, 1.841, 5.413], [4.708, 6.562, 9.67], [0.285, 1.373, 13.03], [0.423, 7.21, 5.196], [0.58, 5.734, 7.246], [1.295, 9.807, 5.481], [1.266, 4.502, 5.088], [0.193, 8.676, 5.921], [4.944, 5.769, 11.1], [9.69, 8.252, 13.829], [6.108, 3.213, 10.812], [9.606, 5.479, 11.178], [7.773, 3.252, 17.418], [4.859, 3.724, 13.978], [5.062, 0.17, 10.559], [9.084, 6.996, 21.078], [2.261, 5.353, 14.364], [7.334, 9.749, 22.851], [5.587, 8.46, 22.472], [2.035, 5.392, 16.901], [2.089, 4.476, 20.888], [6.653, 3.042, 18.511], [3.838, 2.066, 22.91], [9.887, 6.45, 16.435], [3.37, 7.506, 15.607], [9.232, 2.844, 17.963], [9.09, 3.218, 22.476], [0.336, 0.632, 21.377], [5.592, 4.468, 20.891], [0.34, 2.066, 22.905], [5.401, 1.432, 14.102], [8.034, 4.855, 16.947], [7.374, 0.201, 19.266], [9.085, 8.461, 22.47], [9.062, 5.994, 18.465], [3.832, 9.75, 22.846], [7.336, 7.309, 22.898], [6.231, 10.144, 16.866], [7.361, 2.398, 16.077], [3.805, 5.883, 19.264], [7.245, 5.735, 19.272], [7.336, 5.877, 21.372], [8.954, 9.715, 18.814], [1.323, 8.206, 17.722], [1.523, 2.986, 17.711], [4.861, 8.754, 16.107], [3.824, 3.401, 18.768], [2.254, 4.689, 18.785], [3.833, 7.311, 22.898], [3.836, 4.506, 22.843], [2.337, 9.653, 18.638], [1.396, 7.111, 16.128], [0.332, 9.752, 22.842], [3.834, 5.88, 21.372], [8.035, 6.478, 15.538], [0.375, 5.649, 19.228], [7.34, 2.064, 22.912], [3.837, 0.632, 21.384], [0.338, 4.507, 22.839], [8.111, 5.25, 12.384], [5.59, 9.719, 20.893], [2.087, 6.999, 21.074], [5.59, 3.215, 22.478], [2.089, 1.747, 21.089], [8.335, 1.225, 14.11], [5.586, 6.993, 21.081], [8.593, 7.898, 18.257], [2.084, 9.722, 20.888], [9.088, 4.472, 20.888], [2.089, 3.218, 22.474], [5.589, 1.743, 21.096], [6.925, 3.044, 14.223], [9.065, 6.661, 13.699], [9.087, 1.747, 21.092], [7.338, 0.63, 21.385], [4.109, 8.896, 17.941], [1.921, 0.365, 16.967], [0.31, 0.289, 19.125], [2.085, 8.463, 22.467], [5.164, 4.807, 16.774], [5.438, 4.637, 18.707], [0.335, 5.882, 21.366], [7.341, 4.505, 22.846], [9.08, 9.722, 20.891], [0.155, 1.588, 17.493], [7.71, 10.391, 15.584], [0.337, 7.311, 22.894], [7.069, 5.094, 14.336], [3.795, 9.972, 14.646], [8.59, 8.624, 15.053], [0.652, 8.501, 14.583], [6.187, 7.259, 15.851], [3.746, 0.597, 19.16], [9.579, 2.224, 8.92], [9.216, 0.115, 16.936], [1.718, 0.299, 14.664], [9.563, 8.985, 12.451], [5.522, 10.16, 18.854], [3.294, 1.931, 17.681], [1.74, 3.829, 15.757], [4.606, 5.706, 15.04], [4.776, 10.23, 12.106], [1.599, 2.259, 11.827], [9.611, 9.226, 10.59]]}, "structure_after_r2SCAN": {"cell_angstrom": [10.5, 10.5, 28.0], "elements": "O O Si O Si O O O O O Si Si O O O O O O O Si O O Si O O O O O Si O O O O Si O Si O Si O O Si O O O Si O O O Si O Si Si Si Si Si O O O O O O O O O Si Si Si Si O Si O Si O O O Hf O O O O O O O Hf Hf O O O O O Hf Hf O O O O O O Hf Hf O O Hf O Hf O O Hf Hf O Hf Hf O O Hf O Hf O O Hf O O O O O O Hf O Hf O O Hf O O O Hf O Hf Hf O O Hf Hf O O O O O O O Mg O Y O Mg Mg Mg Y O Mg Mg", "tags": "11101100100001111100010011001010101110101001101101000000001100000111111121221212111222211121221111211111122112211222122221212222112211121122211211111111111111111", "positions_angstrom": [[1.789, 4.166, 11.985], [10.231, 3.962, 9.029], [2.054, 0.538, 9.334], [2.556, 7.418, 8.557], [3.822, 2.533, 14.156], [8.947, 3.778, 13.676], [2.048, 0.667, 7.73], [3.734, 3.728, 5.796], [1.334, 9.597, 9.727], [0.396, 8.59, 7.512], [4.088, 7.032, 8.207], [5.14, 9.681, 6.678], [4.251, 5.845, 7.119], [2.815, 1.797, 13.141], [3.017, 2.534, 15.56], [6.956, 3.42, 12.172], [0.122, 7.48, 9.856], [1.316, 6.661, 12.019], [7.866, 5.01, 7.408], [4.957, 4.532, 6.481], [5.914, 10.472, 7.879], [8.377, 10.126, 9.361], [1.022, 4.642, 8.37], [4.654, 8.32, 7.417], [5.77, 1.688, 10.562], [5.959, 9.462, 10.036], [7.579, 8.41, 7.708], [7.849, 2.363, 8.147], [9.572, 2.297, 13.946], [9.134, 9.117, 5.636], [0.013, 2.334, 15.332], [1.551, 3.405, 7.458], [7.059, 4.119, 9.826], [1.189, 8.236, 8.861], [6.032, 9.627, 14.266], [0.527, 6.082, 10.71], [6.411, 6.155, 11.66], [7.139, 3.821, 8.227], [3.825, 6.098, 12.275], [9.204, 5.132, 5.264], [2.291, 5.495, 12.654], [6.347, 9.361, 5.602], [3.873, 10.435, 6.005], [1.632, 5.408, 9.674], [4.854, 10.483, 13.633], [7.524, 7.031, 5.521], [4.751, 4.181, 10.856], [1.064, 1.586, 10.017], [2.306, 0.413, 6.146], [3.592, 0.442, 9.823], [7.704, 5.474, 5.859], [7.001, 9.549, 8.702], [0.225, 5.644, 5.652], [2.143, 3.384, 5.916], [7.676, 8.526, 6.083], [5.615, 3.677, 7.698], [6.231, 4.824, 5.452], [2.024, 1.841, 5.413], [4.725, 6.597, 9.649], [0.107, 1.553, 12.976], [0.423, 7.21, 5.196], [0.58, 5.734, 7.246], [1.295, 9.807, 5.481], [1.266, 4.502, 5.088], [0.193, 8.676, 5.921], [4.929, 5.808, 11.074], [9.52, 8.434, 13.79], [6.082, 3.258, 10.796], [9.591, 5.524, 11.19], [7.52, 3.506, 17.4], [4.716, 3.858, 13.944], [5.041, 0.218, 10.538], [8.767, 7.312, 21.016], [2.251, 5.344, 14.272], [7.017, 10.065, 22.79], [5.27, 8.776, 22.41], [1.672, 5.614, 16.831], [1.772, 4.792, 20.826], [6.388, 3.35, 18.485], [3.521, 2.382, 22.849], [9.612, 6.757, 16.443], [3.126, 7.664, 15.603], [8.976, 3.054, 17.921], [8.774, 3.533, 22.414], [0.019, 0.948, 21.316], [5.275, 4.784, 20.83], [0.023, 2.382, 22.843], [5.226, 1.555, 14.076], [7.798, 5.106, 16.935], [7.069, 0.525, 19.197], [8.768, 8.777, 22.409], [8.756, 6.316, 18.453], [3.514, 10.066, 22.784], [7.018, 7.624, 22.837], [5.994, 10.339, 16.812], [7.108, 2.639, 16.066], [3.478, 6.173, 19.182], [6.912, 6.066, 19.203], [7.019, 6.193, 21.31], [8.647, 10.037, 18.767], [1.059, 8.45, 17.772], [1.284, 3.21, 17.652], [4.613, 8.919, 16.108], [3.541, 3.686, 18.735], [1.946, 4.95, 18.735], [3.516, 7.626, 22.836], [3.519, 4.822, 22.782], [2.056, 9.934, 18.626], [1.132, 7.389, 16.184], [0.015, 10.068, 22.781], [3.518, 6.195, 21.31], [7.818, 6.696, 15.49], [0.074, 5.956, 19.179], [7.023, 2.38, 22.851], [3.52, 0.948, 21.322], [0.021, 4.823, 22.778], [8.087, 5.356, 12.396], [5.273, 10.035, 20.832], [1.77, 7.315, 21.012], [5.274, 3.53, 22.417], [1.772, 2.062, 21.028], [8.159, 1.438, 14.102], [5.269, 7.309, 21.02], [8.292, 8.222, 18.23], [1.767, 10.038, 20.826], [8.771, 4.787, 20.827], [1.772, 3.534, 22.412], [5.272, 2.059, 21.035], [6.733, 3.225, 14.203], [8.938, 6.835, 13.669], [8.77, 2.063, 21.03], [7.021, 0.945, 21.323], [3.833, 9.16, 17.911], [1.656, 0.58, 16.918], [0.026, 0.569, 19.075], [1.768, 8.778, 22.406], [4.857, 5.024, 16.703], [5.14, 4.93, 18.649], [0.018, 6.197, 21.304], [7.024, 4.821, 22.785], [8.763, 10.038, 20.83], [-0.095, 1.827, 17.42], [7.47, 10.579, 15.525], [0.02, 7.627, 22.832], [6.915, 5.266, 14.301], [3.59, 10.12, 14.604], [8.386, 8.834, 14.957], [0.458, 8.695, 14.577], [5.977, 7.454, 15.837], [3.46, 0.876, 19.107], [9.58, 2.212, 8.934], [8.963, 0.346, 16.862], [1.543, 0.509, 14.641], [9.463, 9.136, 12.392], [5.24, 10.421, 18.798], [3.059, 2.195, 17.644], [1.58, 4.02, 15.708], [4.439, 5.908, 14.936], [4.654, 10.32, 12.072], [1.452, 2.363, 11.768], [9.625, 9.271, 10.536]]}, "run_times": ["melt and quench of 2 cells with the learned potential PET-MAD, 64 runs (161 atoms): 2,203 to 5,291 s each on 4 vCPUs (AMD EPYC, Intel Xeon).", "r²SCAN relaxation, 128 runs (161 atoms): 107 to 1,640 s each on 16 vCPUs (AMD EPYC, Intel Xeon).", "HSE06 single point, 4 runs (161 atoms): 355 to 599 s each on 16 vCPUs (AMD EPYC)."]}